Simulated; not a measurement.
{"formula": "LiU3O8", "space_group": "Amm2", "property": "band gap", "method": {"name": "HSE06, without phonons or spin–orbit coupling", "program": "dft", "known_error": "We have no test on such magnets, and in our tests on four magnetic dioxides of actinides HSE06 missed the measured gap by 0.3 eV on average."}, "notes": ["Whether the gap is direct is judged in the zone of the magnetic cell, which is twice as large as the crystal's primitive cell and folds its bands.", "Spin–orbit coupling, which is left out, splits a partly filled f shell, and may change this gap markedly.", "The remaining notes are on the crystal's structure and ground state.", "The ground state's moments on uranium are the spins alone, without the orbital moments that spin–orbit coupling brings. The real moments on uranium, and their order, may be quite different, or they may vanish.", "r²SCAN+U can choose the wrong magnetic order, or give one to a crystal that really has none."], "structure": {"cell": {"a": 4.208, "b": 11.951, "c": 6.843}, "sites": [["Li", "2a", 0, 0, 0], ["U", "2b", 0.5, 0, 0.3531], ["U", "4e", 0.5, 0.1786, 0.8751], ["O", "2a", 0, 0, 0.3031], ["O", "2b", 0.5, 0, 0.961], ["O", "4d", 0, 0.1587, 0.888], ["O", "4e", 0.5, 0.1261, 0.5761], ["O", "4e", 0.5, 0.1673, 0.2026]], "relaxed_in": "r²SCAN+U (U = 1 eV on uranium)", "starting_structure": "a calculated one from the Materials Project"}, "values": {"band_gap_eV": 3.45, "gap_type": "indirect, but nearly direct", "least_direct_gap_eV": 3.48, "band_gap_with_spin_orbit_eV": null, "sizes_of_the_largest_moments_within_atomic_spheres_μB": {"U": 0.89}}, "ground_state": {"method": "r²SCAN+U", "program": "dft", "energy_above_hull_meV_per_atom": 2, "band_gap_eV": 2.09, "band_gap_with_spin_orbit_eV": 1.78, "magnetic_order": "antiferromagnetic"}, "notes_on_the_results": {"notes": ["HSE06 with spin–orbit coupling isn't set up here for magnets. The change that the coupling makes in r²SCAN+U would leave a gap of 3.13 eV, but what it does to this partly filled shell there needn't hold in HSE06."]}, "run_times": {"this_property": ["HSE06 single point with band energies, 2 runs (24 atoms, 3×3×3 k-mesh, bands at 6 k-points, spin-polarised): 13 min each on 16 vCPUs (Intel Xeon).", "PBEsol+U single point, 2 runs (24 atoms, 12 k-points, spin-polarised): 37 to 46 s each on 4 vCPUs (Intel Xeon).", "PBEsol+U search for the lowest filling of the orbitals (24 atoms, 12 k-points, spin-polarised, light settings): 3.1 min on 4 vCPUs (Intel Xeon).", "Together these used 7.1 vCPU-hours."]}}